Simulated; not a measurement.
{"formula": "CoRhCuGe", "space_group": "F-43m", "property": "altermagnetism and spin splitting", "method": {"name": "r²SCAN", "program": "dft", "known_error": "Its classing of a given order agreed with a second analysis for all 137 antiferromagnets in our tests, so it is as sure as the calculated order and structure."}, "notes": ["In the calculated order, spins are opposed in half of the Co–Co pairs at 4.13 Å and in all at 5.84 Å. The real crystal's pattern can be another.", "The remaining notes are on the crystal's structure and ground state.", "r²SCAN puts the magnetic metals Cr, Fe and Co too low in energy beside many of their compounds, so one that has been made can seem unstable, most of all where that element is among its competing phases.", "r²SCAN can give a metal moments that are too large, or that the real one lacks, and can choose the wrong order."], "structure": {"cell": {"a": 5.842}, "sites": [["Co", "4a", 0, 0, 0], ["Rh", "4b", 0.5, 0.5, 0.5], ["Cu", "4c", 0.25, 0.25, 0.25], ["Ge", "4d", 0.75, 0.75, 0.75]], "relaxed_in": "r²SCAN", "starting_structure": "a calculated one from the Alexandria database"}, "values": {"is_altermagnet": false, "largest_spin_moment_within_a_sphere_μB": 1.45}, "ground_state": {"method": "r²SCAN", "program": "dft", "energy_above_hull_meV_per_atom": 122, "magnetic_order": "antiferromagnetic"}, "notes_on_the_results": {"notes": ["It isn't an altermagnet, since a translation takes one spin's atoms to the other's, which makes the two spins' bands the same at every k-point. None of the orders that were searched is one."]}}